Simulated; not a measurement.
{"step": "CCHCHC* → 2 CHC*", "face": "Ni(111)", "about": "Part of a network of reactions for the thermal atomic layer deposition of Ni on itself. The slab was cut from the crystal at rev-vdW-DF2's lattice (a = 3.497 Å), and is 6.1 Å thick, with its lowest 50% of atoms held. It's a magnet in rev-vdW-DF2, with up to 0.7 μB on an atom, and the learned potentials that proposed its structures take no spin. In rev-vdW-DF2's tests of this slab with Cl, CO and an adatom, a finer k-mesh than the energies' moved an energy of adsorption by up to 0.01 eV (0.8%), a wider cell (where the site was the same) by 0.007 eV (0.4%), and more held layers by 0.01 eV (0.6%), where the percentages are of those energies' mean size. r²SCAN+rVV10 makes the clean slab a stronger magnet than rev-vdW-DF2 does (0.81 μB an atom against 0.65), and can stand apart on it: counted from CH₄ and H₂, it puts a C atom 0.48 eV higher, against at most 0.13 on the pure metals without spin.", "method": "Plane-wave PAW DFT in our DFT code. rev-vdW-DF2 made the structures and vibrations, from starts that learned potentials proposed, and r²SCAN+rVV10, optB88-vdW and RPBE are single points on those structures. optB88-vdW is close kin to rev-vdW-DF2, so their agreement shows little, and RPBE has no dispersion, so it binds large fragments too weakly. A star marks what is adsorbed. Each fragment is alone in its cell on a clean face, where a film that grows is crowded and rough. Energies are electronic, with no zero-point energy unless they say so. The slab is Ni64, with its lowest 32 atoms held, in a cell of 0.85 nm² by 22.5 Å, with a dipole correction. Its k-mesh is 2×2 shifted for structures and 3×3 shifted for energies, which are extrapolated from a Gaussian smearing of 0.2 eV. Each energy had a search for lower electronic states. rev-vdW-DF2's also tested for a magnet, and the other methods have spin only where it found one. Wavenumbers are with the slab held still, so by the reduced mass the stretch of a bond to one of its atoms is too low, by up to about half where that atom is much the lighter. Reactants and products are each at their lowest found, and apart, from runs that aren't among those timed here. Atoms count as bonded within 1.22 times the sum of their covalent radii plus 0.1 Å, and hollows of different stacking aren't told apart.", "search": "The learned potential PET-MAD began 18 scans and 40 guesses with the bonds half made, and refined the lowest, which it also tried at 24 other places. Another learned potential climbed from 32 copies of the lowest tops. DFT tried 4 of the lowest paths, and a lower one may exist. Moves between sites and conformers are taken to be faster than the step. One calculator jumped between all these structures, which is the likely cause of any warning on its trajectory's energy.", "known_errors": ["Against 15 barriers of small molecules on Ru, Rh, Ir and NiAl, derived from measurements (three are those of functionals that match molecular beams, one of them RPBE), the mean absolute error was 0.41 eV (46% of the mean size) in rev-vdW-DF2, 0.50 (55%) in r²SCAN+rVV10, 0.35 (39%) in optB88-vdW and 0.16 (18%) in RPBE. On average rev-vdW-DF2 put the 7 from the gas 0.56 eV (77%) too low, the 5 splittings on the surface 0.29 eV (31%) too low and the 3 recombinations 0.28 eV (22%) too high. In rev-vdW-DF2, 29 differences between them of over 0.2 eV (0.87 on average) were 58% off, and 86% had the right sign. So rev-vdW-DF2 missed our pass mark (0.2 eV and 25%, with differences under 50% off and 85% right in sign). RPBE met it. Trends between faces are barely tested. No measured case had a halogen, a precursor or a large ligand, or was on Mo or a silicide.", "A random 162 steps were searched again on PET-MAD alone, about three times as hard and from another seed. In rev-vdW-DF2 its top was over 0.1 eV lower (about 14% of a typical barrier) in 24, and that much higher in 11. Only 10 of the lower ones were converged saddles that lead to the products, and those were at most 0.5 eV lower.", "As a test of the program alone, VASP made r²SCAN+rVV10 single points on the same structures for 1099 steps of smaller fragments without spin. Its barriers differed from our DFT code's by a mean 0.004 eV (0.6% of their mean size), and by at most 0.03."], "outcome": "The top is a saddle that was converged on DFT's forces, with a negative curvature along its mode. DFT relaxations from its two sides gave the structures before and after it. Those could stop at 0.05 eV/Å, so either may be a shelf and no true minimum.", "top_above_the_reactants_eV": {"rev-vdW-DF2": 1.38, "r²SCAN+rVV10": 1.32, "optB88-vdW": 1.45, "RPBE": 1.49, "range": "0.17 eV, 12% of their mean size (0.13 eV without RPBE)"}, "reaction_energy_eV": {"rev-vdW-DF2": 0.29, "r²SCAN+rVV10": 0.21, "optB88-vdW": 0.34, "RPBE": 0.37, "range": "0.16 eV, 53% of their mean size (0.13 eV without RPBE)", "signs": "agree"}, "rates": {"about": "By transition-state theory, at kT/h over the highest in free energy of the top and the two sides, with no tunnelling, diffusion or count of equivalent paths. Where two fragments meet, a constant is per site, and is to be multiplied by both coverages. The adsorbate's atoms vibrate harmonically on a rigid slab, with imaginary modes and those under 50 cm⁻¹ raised to that, which understates the entropy of what is loosely bound.", "°C": [200, 300, 400], "forward": {"rev-vdW-DF2_zero_point_change_to_the_top_eV": -0.11, "rev-vdW-DF2_prefactor_over_the_top_at_300_°C_per_s": "1.6e+13", "log10_rate_constant_per_s": {"rev-vdW-DF2": [-0.5, 2.0, 3.8], "r²SCAN+rVV10": [0.2, 2.5, 4.2], "optB88-vdW": [-1.1, 1.4, 3.3], "RPBE": [-1.6, 1.1, 3.0], "range": [1.8, 1.4, 1.2], "range_without_RPBE": [1.3, 1.1, 0.9]}}, "backward": {"rev-vdW-DF2_zero_point_change_to_the_top_eV": 0.0, "rev-vdW-DF2_prefactor_over_the_top_at_300_°C_per_s": "6.4e+12", "log10_rate_constant_per_s": {"rev-vdW-DF2": [1.1, 3.2, 4.6], "r²SCAN+rVV10": [1.0, 3.1, 4.5], "optB88-vdW": [1.0, 3.1, 4.6], "RPBE": [0.9, 3.0, 4.5], "range": [0.2, 0.2, 0.1], "range_without_RPBE": [0.1, 0.1, 0.1]}}}, "in_rev-vdW-DF2": {"apart": {"CCHCHC*": "C to 3 Ni (×2); C to 1 Ni (×2)", "CHC*": "C to 3 Ni (×2)"}, "along_the_path": {"before": {"eV_against_the_top_on_the_structures_mesh": -0.43, "parting_C2–C4_Å": 1.54, "bonded": "C to 3 Ni (×2); C to 1 Ni (×2)"}, "top": {"eV_against_the_top_on_the_structures_mesh": 0.0, "parting_C2–C4_Å": 1.98, "bonded": "C to 3 Ni (×4)"}, "after": {"eV_against_the_top_on_the_structures_mesh": -0.33, "parting_C2–C4_Å": 2.67, "bonded": "C to 3 Ni (×2); C to 2 Ni (×2)"}}, "at_the_top": {"bonds_to_the_slab_Å": {"C1–Ni(s)": [1.8, 1.92, 1.94], "C2–Ni(s)": [2.06, 2.19, 2.29], "C4–Ni(s)": [2.05, 2.12, 2.35], "C6–Ni(s)": [1.81, 1.9, 1.9]}, "own_bonds_Å": {"C1–C2": 1.36, "C2–H3": 1.09, "C4–H5": 1.09, "C4–C6": 1.38}, "bader_charge_e": -1.16, "bader_charges_e": {"C1": -0.44, "C2": -0.25, "H3": 0.12, "C4": -0.24, "H5": 0.1, "C6": -0.45}, "work_function_eV": {"clean": 5.33, "with_it": 4.79}, "d_band_centre_of_the_bonded_atoms_when_clean_eV": -1.46, "moment_of_the_cell_μB": {"clean": 41.45, "with_it": 38.87}, "largest_move_of_a_slab_atom_Å": 0.19, "wavenumbers_cm-1": "335i 189 259 313 377 394 425 431 483 494 716 766 939 993 1268 1353 3046 3078", "structure_Å": "C1 0.00 0.00 1.23; C2 1.17 -0.54 1.68; H3 1.72 -0.41 2.61; C4 1.21 -2.52 1.65; H5 0.71 -2.74 2.60; C6 2.44 -2.95 1.19; Ni(s) 1.34 0.68 0.04; Ni(s) 0.01 -1.62 0.16; Ni(s) -1.25 0.64 0.10; Ni(s) 2.56 -1.41 0.08; Ni(s) 1.18 -3.75 0.01; Ni(s) 3.74 -3.65 0.13"}}, "run_times": ["a search for a fragment's poses with the learned potential PET-MAD (70 atoms): 359 s on 16 vCPUs (AMD EPYC).", "a search for a step's saddles with the learned potential PET-MAD (70 atoms): 595 s on 16 vCPUs (Intel Xeon).", "rev-vdW-DF2 search for a saddle and its ends in our DFT code, with the learned potential PET-MAD choosing the steps, 2 runs (70 atoms): 458 to 991 s each on 16 vCPUs (AMD EPYC).", "rev-vdW-DF2 relaxation of a slab in our DFT code (64 atoms): 78 s on 16 vCPUs (AMD EPYC).", "rev-vdW-DF2 single point on a slab in our DFT code, with a search for lower electronic states, 3 runs (64 to 70 atoms): 145 to 176 s each on 16 vCPUs (AMD EPYC, Intel Xeon).", "r²SCAN+rVV10 single point on a slab in our DFT code, with a search for lower electronic states, 2 runs (64 to 70 atoms): 550 to 1,509 s each on 16 vCPUs (Intel Xeon).", "optB88-vdW single point on a slab in our DFT code, with a search for lower electronic states, 2 runs (64 to 70 atoms): 154 to 158 s each on 16 vCPUs (AMD EPYC).", "RPBE single point on a slab in our DFT code, with a search for lower electronic states, 2 runs (64 to 70 atoms): 280 to 316 s each on 16 vCPUs (Intel Xeon).", "searches for saddles and their ends with a learned potential, and not DFT (70 atoms): 7 s on one shared H100.", "rev-vdW-DF2 force constants of an adsorbate by finite differences in our DFT code (70 atoms): 1,687 s on 16 vCPUs (Intel Xeon)."]}